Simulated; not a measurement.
{"formula": "Lu2Te4O11", "space_group": "C2/c", "property": "band gap under pressure", "method": {"name": "r²SCAN, from cells of slightly less and more volume with the shape and atoms relaxed, at 0 K", "program": "dft", "known_error": "In our tests of r²SCAN on nine mostly stiff crystals without moments, the gap's dE/d ln V was on average 1.0 eV from the measured one and its dE/dP 7 meV per GPa, though a soft crystal's error per GPa can be many times that."}, "notes": ["The slopes leave out spin–orbit coupling, which can change them.", "The remaining notes are on the crystal's structure and ground state.", "The gap in r²SCAN is typically 20 to 30% too narrow, by our tests."], "caution": "Some of these results are doubtful; see the notes after them.", "values": {"gap_slope_with_pressure_meV_per_GPa": null, "gap_slope_with_log_volume_eV": null, "least_direct_gap_slope_with_log_volume_eV": null, "hydrostatic_bulk_modulus_GPa": 59.2}, "structure": {"cell": {"a": 12.286, "b": 5.072, "c": 16.015, "beta": 105.7}, "sites": [["Lu", "8f", 0.119, 0.2495, 0.0362], ["Te", "8f", 0.1219, 0.219, 0.6974], ["Te", "8f", 0.1275, 0.219, 0.375], ["O", "4e", 0, 0.6515, 0.25], ["O", "8f", 0.0237, 0.0765, 0.5938], ["O", "8f", 0.0698, 0.3953, 0.4563], ["O", "8f", 0.1467, 0.4417, 0.1653], ["O", "8f", 0.2077, 0.0478, 0.9477], ["O", "8f", 0.2462, 0.0619, 0.6256]], "relaxed_in": "r²SCAN", "starting_structure": "a measured one from the Crystallography Open Database"}, "ground_state": {"method": "r²SCAN", "program": "dft", "energy_above_hull_meV_per_atom": 0, "band_gap_eV": 3.77, "band_gap_with_spin_orbit_eV": 3.73, "magnetic_order": "none"}, "notes_on_the_results": {"notes": ["With 2% less and more volume (steps of 0.02 in ln V), and the shape and atoms relaxed, the pressure changes by +1.30 and −1.07 GPa, which is a bulk modulus of 59.2 GPa. Each 1% of volume changes a by 0.17%, b by 0.18% and c by 0.50%, and the angles too.", "The r²SCAN gap changes by −20 meV when squeezed and by +6 meV when stretched. Those make no single slope. The squeezed side alone gives a dE/d ln V of 0.99 eV and the stretched side 0.30, and neither counts as a result.", "The least direct gap changes by −43 meV when squeezed and by +27 meV when stretched. Those make no single slope. The squeezed side alone gives a dE/d ln V of 2.16 eV and the stretched side 1.33, and neither counts as a result."]}, "run_times": {"this_property": ["r²SCAN relaxation in a fixed cell, 7 runs (34 atoms, 108 k-points): from 35 s (2 steps) to 1.8 min (8 steps) on 16 vCPUs, summing to 8.2 min.", "r²SCAN single point with band energies, 3 runs (34 atoms, 25 k-points, bands at 28 k-points): 14 to 16 s each on 16 vCPUs, summing to 45 s.", "Together these used 2.4 vCPU-hours."]}}